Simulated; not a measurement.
{"formula": "MgAl2Se4", "space_group": "I-4", "property": "second-order optical susceptibility", "method": {"name": "r²SCAN perturbation theory to third order, for the electrons at low frequency with the ions held, on the structure from r²SCAN+rVV10", "program": "The DFT code, with our own scripts for the figures over directions", "known_error": "In our tests on 17 crystals with gaps over 1.5 eV in r²SCAN, a main entry was typically 15% from the one measured with infrared light and at worst 3 times it, in NaNO₂, and small entries were far rougher."}, "notes": ["The response has local fields but no excitons, and keeps r²SCAN's own gap, which is about 3.4 eV on its k-mesh, though a mesh can miss the band edges.", "d is half of χ⁽²⁾, in Voigt's notation with x, y and z along a, b and c. Symmetry, and Kleinman's at low frequency, gives the entries that aren't listed, and all change sign in the inverted crystal.", "A powder's d is Kurtz and Perry's root mean square over orientations, which ignores phase matching. The largest d is a size, without its sign.", "Miller's ratio is the powder's d over the cube of the mean linear susceptibility.", "The remaining notes are on the crystal's structure and ground state.", "The gap in r²SCAN+rVV10 is typically 20 to 30% too narrow, by our tests."], "structure": {"cell": {"a": 5.733, "c": 10.701}, "sites": [["Mg", "2a", 0, 0, 0], ["Al", "2b", 0, 0, 0.5], ["Al", "2c", 0, 0.5, 0.25], ["Se", "8g", 0.2341, 0.2389, 0.6343]], "relaxed_in": "r²SCAN+rVV10", "starting_structure": "a calculated one from the Alexandria database"}, "values": {"powder_d_pm_per_V": 8.04, "largest_d_with_pump_and_harmonic_polarised_alike_pm_per_V": 11.0, "light_polarised_for_that_d": "at θ = 55° from z and φ = −39° from x", "d_pm_per_V": {"d14": 9.28, "d31": -2.1}, "refractive_indices_for_light_polarised": {"across c": 2.222, "along c": 2.255}, "miller_ratio_pm_per_V": 0.127}, "ground_state": {"method": "r²SCAN+rVV10", "program": "dft", "energy_above_hull_meV_per_atom": 0, "magnetic_order": "none"}, "run_times": {"this_property": ["r²SCAN DFPT Raman tensors and χ⁽²⁾ with their ground state (7 atoms, 3×3×3 k-mesh, 6×6×6 k-mesh for the density and further k-points of its own for the field's response): 63 s on 16 vCPUs (AMD EPYC)."]}}